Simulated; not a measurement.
{"formula": "KCa2AcSe4", "space_group": "P2/m", "property": "band gap", "method": {"name": "HSE06, without phonons or spin–orbit coupling, but for the values that name the coupling", "program": "dft", "known_error": "In our tests on 150 semiconductors to which it gave 1 to 4 eV, HSE06 missed the measured gap by 0.3 eV on average, and was up to about 1 eV too narrow in ionic ones."}, "notes": ["The change that spin–orbit coupling makes to the gap is from HSE06 made self-consistent with it.", "In our tests on 16 gaps under 4 eV, HSE06 with the coupling was 0.2 eV narrower than measured on average, and it can be 1 eV narrower in an ionic crystal."], "structure": {"cell": {"a": 7.491, "b": 4.362, "c": 7.524, "beta": 108.62}, "sites": [["K", "1a", 0, 0, 0], ["Ca", "1f", 0, 0.5, 0.5], ["Ca", "1g", 0.5, 0, 0.5], ["Ac", "1e", 0.5, 0.5, 0], ["Se", "2m", 0.2512, 0, 0.7354], ["Se", "2n", 0.2669, 0.5, 0.2728]], "relaxed_in": "r²SCAN+rVV10", "starting_structure": "a calculated one from the Alexandria database"}, "values": {"band_gap_eV": 2.24, "gap_type": "direct", "valence_top_at": "Γ", "conduction_bottom_at": "Γ", "least_direct_gap_eV": 2.24, "band_gap_with_spin_orbit_eV": 2.16, "least_direct_gap_with_spin_orbit_eV": 2.16}, "ground_state": {"method": "r²SCAN+rVV10", "program": "dft", "energy_above_hull_meV_per_atom": 55, "band_gap_eV": 1.78, "band_gap_with_spin_orbit_eV": 1.7, "magnetic_order": "none"}, "run_times": {"this_property": ["HSE06 single point with band energies (8 atoms, 48 k-points, bands at 4 k-points): 40 s on 16 vCPUs (Intel Xeon).", "HSE06 single point (8 atoms, 16 k-points): 17 s on 16 vCPUs (Intel Xeon).", "HSE06+SOC single point (8 atoms, 16 k-points): 2.4 min on 32 vCPUs (Intel Xeon).", "Together these used 93 vCPU-minutes."]}}